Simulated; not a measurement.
{"formula": "BaCdSn2F8", "space_group": "P2/m", "property": "Bader charges", "method": {"name": "r²SCAN+rVV10, with Bader's analysis of the density", "program": "our DFT code", "known_error": "In our tests on over 100 crystals, our DFT code's and VASP's mean charges of an element differed by 0.01 e in the median, and by about 0.3 e at most, in perchlorates, where our DFT code's match a calculation with all the electrons."}, "notes": ["A Bader charge is not an oxidation state: in a salt it's usually smaller, and in an alloy it also counts how the atoms share the space.", "Our own script averages the atoms' charges, and gives any maximum of the density on a bond between two like atoms of a non-metal or metalloid to those atoms.", "The values leave out spin–orbit coupling.", "The remaining notes are on the crystal's structure and ground state.", "The gap of a halide in r²SCAN+rVV10 is typically 25 to 35% too narrow, by our tests."], "caution": "The crystal's structure or ground state is in some doubt; see the notes after the results.", "structure": {"cell": {"a": 6.123, "b": 4.236, "c": 7.585, "beta": 89.44}, "sites": [["Ba", "1a", 0, 0, 0], ["Cd", "1c", 0, 0, 0.5], ["Sn", "2n", 0.446, 0.5, 0.7267], ["F", "2m", 0.223, 0, 0.2873], ["F", "2m", 0.3109, 0, 0.7451], ["F", "2n", 0.1177, 0.5, 0.6372], ["F", "2n", 0.2766, 0.5, 0.9746]], "relaxed_in": "r²SCAN+rVV10", "starting_structure": "a calculated one from the Alexandria database"}, "values": {"mean_charges_e": {"Ba": 1.74, "Cd": 1.5, "Sn": 1.6, "F": -0.8}, "mean_basin_volumes_Å3": {"Ba": 23.5, "Cd": 14.6, "Sn": 21.3, "F": 14.4}}, "ground_state": {"method": "r²SCAN+rVV10", "program": "our DFT code", "energy_above_hull_meV_per_atom": 74, "magnetic_order": "none"}, "notes_on_the_results": {"notes": ["The remaining notes are on the crystal's structure and ground state.", "The crystal's relaxation moved far from the starting structure."]}, "run_times": {"this_property": ["Our DFT code, r²SCAN+rVV10 single point with Bader charges (12 atoms, 200 k-points): 11 s on 16 vCPUs (Intel Xeon)."]}}